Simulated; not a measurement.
{"formula": "Sc11Nb3O24", "space_group": "P1", "property": "Pockels effect", "method": {"name": "r²SCAN perturbation theory for χ⁽²⁾, the Raman tensors, the Born charges and the vibrations at Γ, in a clamped cell at 0 K and at low optical frequency", "program": "The DFT code, with our own scripts for combining those by Veithen, Gonze and Ghosez's formula", "known_error": "In our tests on ten bulk crystals with gaps over 1.5 eV in r²SCAN, a main entry was typically 16% from the measured one and 0.6 to 1.3 times it, but three or four times off against films of AlN and GaN, and other entries were rougher."}, "notes": ["r is in Voigt's notation, with x along a and y in the plane of a and b. Symmetry gives the entries that aren't listed, and all change sign in the inverted crystal.", "Each largest value is over all polarisations of the light and directions of the field. The field's sense, which isn't given, is the one that makes r positive, and its parts' signs follow that.", "A field E changes the refractive index n by −n³rE/2.", "The electrons' and the ions' parts are given for the six largest entries only.", "The remaining notes are on the crystal's structure and ground state.", "In a wide-gap oxide of Ti, V, Nb, Ta, Mo or W, the gap in r²SCAN is typically 0 to 15% below the measured edge of absorption, by our tests."], "values": {"largest_r_pm_per_V": 3.34, "largest_n3r_pm_per_V": 36.0, "largest_n3r_over_the_permittivity_along_the_field_pm_per_V": 1.12, "of_the_largest_r": {"light_polarised": "at θ = 71° from z and φ = −92° from x", "field": "at θ = 52° from z and φ = −112° from x", "electrons_part_pm_per_V": 0.17, "ions_part_pm_per_V": 3.16, "clamped_permittivity_along_the_field": 32.8}, "of_the_largest_n3r_over_the_permittivity": {"light_polarised": "at θ = 70° from z and φ = −91° from x", "field": "at θ = 66° from z and φ = −111° from x", "refractive_index": 2.21, "r_pm_per_V": 3.24, "electrons_part_pm_per_V": 0.18, "ions_part_pm_per_V": 3.07, "clamped_permittivity_along_the_field": 31.2}, "r_pm_per_V": {"r22": 2.35, "r23": -1.76, "r32": 1.7, "r12": 0.98, "r33": 0.96, "r43": 0.94, "r21": 0.7, "r11": -0.68, "r41": -0.57, "r61": 0.48, "r31": -0.33, "r42": -0.29, "r52": -0.25, "r13": -0.24, "r62": -0.22, "r53": 0.14, "r51": 0.11, "r63": -0.08}, "electrons_parts_pm_per_V": {"r22": 0.13, "r23": -0.09, "r32": 0.05, "r12": 0.01, "r33": 0.1, "r43": 0.06}, "ions_parts_pm_per_V": {"r22": 2.22, "r23": -1.67, "r32": 1.64, "r12": 0.98, "r33": 0.87, "r43": 0.88}, "refractive_indices_for_light_polarised": {"at θ = 50° from z and φ = 44° from x": 2.163, "at θ = 45° from z and φ = −101° from x": 2.212, "at θ = 72° from z and φ = 150° from x": 2.226}}, "structure": {"cell": {"a": 7.866, "b": 7.887, "c": 7.921, "alpha": 71.33, "beta": 72.25, "gamma": 72.31}, "sites": [["Sc", "1a", 0, 0, 0], ["Sc", "1a", 0.02, 0.7955, 0.6767], ["Sc", "1a", 0.1776, 0.3567, 0.8835], ["Sc", "1a", 0.2123, 0.1602, 0.5556], ["Sc", "1a", 0.3159, 0.971, 0.2177], ["Sc", "1a", 0.4994, 0.4954, 0.4864], ["Sc", "1a", 0.5347, 0.2833, 0.176], ["Sc", "1a", 0.6789, 0.8613, 0.3817], ["Sc", "1a", 0.7099, 0.6495, 0.0634], ["Sc", "1a", 0.8231, 0.4649, 0.7112], ["Sc", "1a", 0.8914, 0.1789, 0.3511], ["Nb", "1a", 0.0995, 0.5815, 0.2858], ["Nb", "1a", 0.3928, 0.6759, 0.8419], ["Nb", "1a", 0.6062, 0.0791, 0.7762], ["O", "1a", 0.0194, 0.2416, 0.7842], ["O", "1a", 0.0208, 0.3498, 0.4033], ["O", "1a", 0.0982, 0.1642, 0.1095], ["O", "1a", 0.1123, 0.9897, 0.4583], ["O", "1a", 0.1904, 0.8041, 0.1544], ["O", "1a", 0.2032, 0.8935, 0.7818], ["O", "1a", 0.2502, 0.5063, 0.0333], ["O", "1a", 0.2794, 0.5882, 0.6887], ["O", "1a", 0.3298, 0.4332, 0.3643], ["O", "1a", 0.3787, 0.2137, 0.6912], ["O", "1a", 0.4371, 0.0641, 0.3713], ["O", "1a", 0.4749, 0.1511, 0.0073], ["O", "1a", 0.52, 0.7443, 0.285], ["O", "1a", 0.5157, 0.8382, 0.8952], ["O", "1a", 0.588, 0.6626, 0.6169], ["O", "1a", 0.6056, 0.4887, 0.9466], ["O", "1a", 0.6918, 0.3027, 0.6441], ["O", "1a", 0.6911, 0.4024, 0.2686], ["O", "1a", 0.742, 0.9841, 0.5552], ["O", "1a", 0.7774, 0.0793, 0.1919], ["O", "1a", 0.8303, 0.9384, 0.8685], ["O", "1a", 0.8809, 0.7072, 0.1903], ["O", "1a", 0.9333, 0.5636, 0.8676], ["O", "1a", 0.9698, 0.6586, 0.5079]], "relaxed_in": "r²SCAN", "starting_structure": "a calculated one from the Materials Project"}, "ground_state": {"method": "r²SCAN", "program": "dft", "energy_above_hull_meV_per_atom": 8, "magnetic_order": "none"}, "notes_on_the_results": {"notes": ["The electrons' response keeps r²SCAN's own gap, which is about 3.7 eV on its k-mesh, though a mesh can miss the band edges. The cell is clamped, as above its acoustic resonances, so the part that a piezoelectric strain adds is left out.", "The product n³r is largest for about the same light and field as r."]}, "run_times": {"this_property": ["r²SCAN DFPT Raman tensors and χ⁽²⁾ with their ground state (38 atoms, 2×2×2 k-mesh, 3×3×3 k-mesh for the density and further k-points of its own for the field's response): 9.4 min on 16 vCPUs (Intel Xeon).", "r²SCAN DFPT Γ-point phonons, permittivity and Born charges with their ground state (38 atoms, 3×3×3 k-mesh, further k-points of its own for the field's response): 4.9 min on 16 vCPUs (AMD EPYC).", "Together these used 3.8 vCPU-hours."]}}